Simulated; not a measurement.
{"formula": "Ni2PtAl3", "space_group": "P-3m1", "property": "optical response and colour of a metal", "method": {"name": "r²SCAN", "program": "dft", "known_error": "In our tests on 21 metals, its reflectance near 633 nm missed the measured one by 4 percentage points in the median, but by 19 to 28 in copper, TiN and AuAl₂, and in an earlier test by 38 in VN."}, "notes": ["The spectrum is that of independent particles, without local fields or spin–orbit coupling. The free electrons' damping isn't calculated, but taken as 0.1 eV. The transitions between bands are smeared by 0.1 eV, and their lifetimes, which would smooth peaks and dips, are left out.", "A reflectance is a flat surface's at normal incidence, and the colour is that of its mirror reflection in daylight. They and ε are means over polarisations. The film is free-standing and has that mean ε, and the sunlight is AM1.5G. The sphere is far smaller than the wavelength, and a value for a range is a mean over photon energy. The dip is the lowest clear local minimum from 390 to 750 nm, and its place is only rough.", "The lowest plasmon is taken as the first energy at which ε₁ rises through zero with an ε₂ under 2, or under 5 if that zero is sharp. The strongest peak of energy loss can lie far higher. Over 8 eV ε₁ often grazes zero, so the plasmon can be many eV wide, and another zero could have counted. Its energy hasn't been tested against measurement."], "values": {"unscreened_plasma_energy_of_free_electrons_eV": 6.68, "least_unscreened_plasma_energy_over_polarisations_eV": 6.57, "polarisation_of_plasmon_and_onset": "none, as they are those of the mean ε", "lowest_plasmon_eV": 19.92, "interband_onset_eV": null, "reflectance_percent": {"450 nm": 47, "550 nm": 36, "633 nm": 34, "650 nm": 37}, "permittivity_at_633_nm": {"ε1": 0.35, "ε2": 6.4}, "dip_in_reflectance": {"wavelength_nm": 610, "reflectance_percent": 33}, "interband_ε2": {"0.5 eV": 25, "0.75 eV": 8.3, "1 eV": 4.5, "1.25 eV": 5.2, "1.5 eV": 4.9, "2 eV": 6.3, "3 eV": 12, "5 eV": 8.2}, "colour_CIELAB": {"L*": 67, "a*": 1, "b*": -12, "C*": 12}, "sunlight_absorbed_by_an_opaque_piece_percent": 36, "daylight_through_a_10_nm_film_percent": 43, "width_of_hyperbolic_range_eV": 0.0, "absorption_of_a_small_sphere_in_water_um2_per_um3": {"400 to 700 nm": 21, "700 to 1350 nm": 8.1}, "mean_interband_ε2_from_800_to_2500_nm": 7.4}, "structure": {"cell": {"a": 4.153, "c": 10.204}, "sites": [["Ni", "1a", 0, 0, 0], ["Ni", "1b", 0, 0, 0.5], ["Ni", "2d", "1/3", "2/3", 0.1635], ["Pt", "2d", "1/3", "2/3", 0.6695], ["Al", "2c", 0, 0, 0.2399], ["Al", "2d", "1/3", "2/3", 0.4169], ["Al", "2d", "1/3", "2/3", 0.9242]], "relaxed_in": "r²SCAN", "starting_structure": "a calculated one from the Alexandria database"}, "ground_state": {"method": "r²SCAN", "program": "dft", "energy_above_hull_meV_per_atom": 33, "magnetic_order": "none"}, "notes_on_the_results": {"notes": ["The free electrons' plasma energy is 6.68 eV (6.7 across c and 6.6 along c). The mean ε₁ first rises through zero at 1.94 eV, but with an ε₂ of 6.2 that is too damped to count as a plasmon. The lowest zero that is sharp, or has little loss, is the plasmon at 19.92 eV.", "Up to 8 eV, the mean ε₂ of the transitions between bands has local peaks of 15 at 2.7 eV and 8.8 at 5.5 eV. It is already over 1 at 0.3 eV, the lowest energy that is looked at, so no onset is given. A clear window, in which it stays under 1 just above the plasmon, is looked for only where the plasmon lies under 5 eV.", "At 633 nm, depending on the polarisation, it reflects 34% across c and 32% along c, a contrast of 3 points by the unrounded values.", "Between 0.5 and 5 eV, a small sphere of it in water absorbs with its most prominent peak at 1.80 eV, where its cross-section for each volume is 37 μm² per μm³ and ε is −3.6 + 4.9i. The sphere's plasmon needs ε₁ near −3.5 and a small ε₂.", "From 5.72 eV to 6.00 eV, ε₁ is negative for one polarisation and positive for another, and that is the widest of several such stretches. But to count as hyperbolic it has to be larger in size than ε₂ in both, and no such range is 0.05 eV wide. Within that stretch it comes nearest at 5.94 eV, where ε is −0.13 + 7.7i across c and 0.13 + 7.1i along c."]}, "run_times": {"this_property": ["r²SCAN single point with independent-particle optics (12 atoms, 540 k-points, 145 bands, k·p interpolation between the k-points): 2.2 min on 4 vCPUs (AMD EPYC)."]}}